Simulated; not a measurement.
{"formula": "Sc6RuRh", "space_group": "I4/mmm", "property": "plasma frequency and Fermi velocity", "method": {"name": "r²SCAN", "program": "The DFT code and BoltzTraP2 26.3.1", "known_error": "In our tests on 28 metals, its plasma frequencies missed the measured ones by 13% in the median and were mostly too high, most of all in the magnets Fe and FeSn, at 1.7 and 2.6 times the measured."}, "notes": ["BoltzTraP2 interpolated the bands from 739 irreducible k-points. The sums over the Fermi surface are at 300 K, without spin–orbit coupling. The plasma frequency is Drude's, unscreened. All electrons are taken to have one mean free path λ, which isn't calculated. Correlations that make electrons heavier are left out.", "These are the figures of the magnetic order that is given, and can change much with that order.", "The remaining notes are on the crystal's structure and ground state.", "r²SCAN can give a metal moments that are too large, or that the real one lacks, and can choose the wrong order."], "values": {"plasma_frequency_eV": 2.11, "rms_fermi_velocity_1e5_m_per_s": 2.54, "resistivity_times_mean_free_path_1e-16_ohm_m2": 30.8, "lowest_plasma_frequency_eV": 2.08, "highest_plasma_frequency_eV": 2.13, "resistivity_times_mean_free_path_along_best_axis_1e-16_ohm_m2": 30.1, "resistivity_times_mean_free_path_along_worst_axis_1e-16_ohm_m2": 32.5, "spin_polarisation_of_current_percent": 55}, "structure": {"cell": {"a": 4.596, "c": 15.839}, "sites": [["Sc", "4e", 0, 0, 0.2476], ["Sc", "8g", 0, 0.5, 0.0976], ["Ru", "2a", 0, 0, 0], ["Rh", "2b", 0, 0, 0.5]], "relaxed_in": "r²SCAN", "starting_structure": "a calculated one from the Alexandria database"}, "ground_state": {"method": "r²SCAN", "program": "dft", "energy_above_hull_meV_per_atom": 55, "magnetic_order": "ferromagnetic"}, "notes_on_the_results": {"notes": ["The plasma frequency is 2.13 eV in the ab plane and 2.08 along c, with a root mean square of 2.11.", "The resistivity times λ is 30.1 × 10⁻¹⁶ Ω m² in the ab plane and 32.5 along c, with a harmonic mean of 30.8.", "The mean plasma frequency is 1.86 eV for the majority spin and 1.00 eV for the minority spin, which add in squares. In these sums the two spins have 0.46 and 0.10 states per eV and atom, with root-mean-square velocities of 2.46 and 2.89 × 10⁵ m/s. With one relaxation time, the current's spin polarisation is 55%, in favour of the majority spin."]}, "run_times": {"this_property": ["r²SCAN single point with band energies, 7 runs (8 atoms, 576 k-points, spin-polarised): from 14 s (bands at 48 k-points) to 57 s (bands at 320 k-points) on 16 vCPUs (Intel Xeon), summing to 4.4 min.", "BoltzTraP2, band interpolation and Boltzmann transport, 4 runs (8 atoms, 14 bands): from 3 s (48 irreducible k-points) to 5 s (739 irreducible k-points) on 4 vCPUs (AMD EPYC), summing to 14 s.", "Together these used 71 vCPU-minutes."]}}